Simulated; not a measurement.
{"formula": "Zn13Al16", "space_group": "I-43m", "property": "optical response and colour of a metal", "method": {"name": "r²SCAN", "program": "dft", "known_error": "In our tests on 21 metals, its reflectance near 633 nm missed the measured one by 4 percentage points in the median, but by 19 to 28 in copper, TiN and AuAl₂, and in an earlier test by 38 in VN."}, "notes": ["The spectrum is that of independent particles, without local fields or spin–orbit coupling. The free electrons' damping isn't calculated, but taken as 0.1 eV. The transitions between bands are smeared by 0.1 eV, and their lifetimes, which would smooth peaks and dips, are left out.", "A reflectance is a flat surface's at normal incidence, and the colour is that of its mirror reflection in daylight. They and ε are means over polarisations. The film is free-standing and has that mean ε, and the sunlight is AM1.5G. The sphere is far smaller than the wavelength, and a value for a range is a mean over photon energy.", "The lowest plasmon is taken as the first energy at which ε₁ rises through zero with an ε₂ under 2, or under 5 if that zero is sharp. The strongest peak of energy loss can lie far higher. Over 8 eV ε₁ often grazes zero, so the plasmon can be many eV wide, and another zero could have counted. Its energy hasn't been tested against measurement."], "structure": {"cell": {"a": 9.732}, "sites": [["Zn", "2a", 0, 0, 0], ["Zn", "24g", 0.1357, 0.1357, 0.445], ["Al", "8c", 0.1693, 0.1693, 0.1693], ["Al", "24g", 0.0981, 0.0981, 0.7089]], "relaxed_in": "r²SCAN", "starting_structure": "a guess, made by putting other elements into another crystal's structure, and relaxing or resizing it with learned potentials"}, "values": {"unscreened_plasma_energy_of_free_electrons_eV": 5.66, "lowest_plasmon_eV": 14.36, "interband_onset_eV": null, "reflectance_percent": {"450 nm": 90, "550 nm": 90, "633 nm": 89, "650 nm": 89}, "permittivity_at_633_nm": {"ε1": -54, "ε2": 27}, "interband_ε2": {"0.5 eV": 315, "0.75 eV": 187, "1 eV": 124, "1.25 eV": 80, "1.5 eV": 54, "2 eV": 25, "3 eV": 6.6, "5 eV": 1.2}, "plasmonic_quality_−ε1/ε2_at_633_nm": 2.0, "colour_CIELAB": {"L*": 96, "a*": 0, "b*": 0, "C*": 0}, "sunlight_absorbed_by_an_opaque_piece_percent": 11, "daylight_through_a_10_nm_film_percent": 8, "absorption_of_a_small_sphere_in_water_um2_per_um3": {"400 to 700 nm": 2.9, "700 to 1350 nm": 0.88}, "mean_interband_ε2_from_800_to_2500_nm": 137}, "ground_state": {"method": "r²SCAN", "program": "dft", "energy_above_hull_meV_per_atom": 96, "magnetic_order": "none"}, "notes_on_the_results": {"notes": ["With the transitions between bands, the lowest plasmon lies at 14.36 eV, where the mean ε₁ rises through zero and ε₂, with the free electrons' part, is 0.32.", "The mean ε₂ of the transitions between bands is already over 1 at 0.3 eV, the lowest energy that is looked at, so no onset is given. A clear window, in which it stays under 1 just above the plasmon, is looked for only where the plasmon lies under 5 eV.", "The absorption of a small sphere of it in water has no strong, clear peak between 0.5 and 5 eV, but rises to 32 μm² per μm³ by 5 eV. The sphere's plasmon needs ε₁ near −3.5 and a small ε₂."]}, "run_times": {"this_property": ["r²SCAN single point with independent-particle optics (29 atoms, 5×5×5 k-mesh, 246 bands, k·p interpolation between the k-points): 2.6 min on 4 vCPUs (Intel Xeon)."]}}